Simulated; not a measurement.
{"material": "amorphous Ga₀.₅Si₀.₅O₁.₂₇N₀.₃₂ on 4H-SiC", "family": "amorphous insulators on GaN and silicon carbide", "design": {"channel": "4H-SiC", "host": "Si", "guest": "Ga", "share": 0.5, "nitrogen": 0.2}, "what": "one periodic stack of amorphous Ga₀.₅Si₀.₅O₁.₂₇N₀.₃₂ and 4H-SiC(0001), with two interfaces", "formula": "Ga22C120H24N16O65Si142", "method": "Quenched from the melt with the learned potential PET-MAD, and partly relaxed in r²SCAN with the channel's inner planes held. The barriers use this stack's line-up, HSE06 edges for the channel, and dielectric-dependent PBE0 edges for the vibrating glass. The channel is two mirrored halves, whose backs are capped with hydrogen and face each other across a gap.", "check_against_measurements": {"summary": "Barriers for holes were compared with 18 photoemission values from three groups, mostly of simple oxides on GaN. A change of insulator within one group's values was 0.63 eV off, against 1.03 eV for predicting no change, but among the metal oxides alone it was hardly better than predicting no change. Barriers for electrons failed the same check (1.6 eV off, no better than no change), and oxynitrides, the interface's own dipole and the other properties are unchecked.", "properties": {"barrier for holes": {"bar": "missed, with an error in a change of 0.63 eV, where 0.5 was allowed and predicting no change gives 1.03", "least_change_taken_as_resolved": "0.65 eV"}}, "failed": {"barrier for electrons": "an error in a change of 1.63 eV, against a bar of 0.50 and 1.60 for predicting no change"}}, "known_limit": "Against 12 measured cases on GaN and SiC, ten of this method's conduction edges were within about 0.8 eV, as often high as low. MgO's was about 3 eV too low, and that of an oxide of Al and Ti 1.5 eV too high. So a change in the barrier for electrons between insulators was no better than predicting none.", "caveats": ["By our own rule, a cell is partly crystallised if its cations' strongest Bragg peak is over half a perfect crystal's. Glassy ones have 0.15 to 0.4 of it, and some lie between.", "The hybrid's gaps of these glasses can miss those of real films by about 2 eV either way. Silica's is 9.9 eV against a measured 8.9 (Afanas'ev and Stesmans, 2000), and MgO's barriers on GaN are 2.3 eV for holes and 0.1 for electrons, against a measured 1.2 and 2.8 (Supardan and colleagues, 2019)."], "against_photoemission": "This very pair wasn't compared. In the check's SiO₂ on 4H-SiC, the insulator's conduction edge over the channel's valence edge is 0.13 eV above one group's measured value, and the barrier for holes is 0.88 eV above one group's measured value. Nitrogen moves the valence edge, and this design may miss by another amount.", "quench_ps": 14.1, "partly_crystallised": false, "strongest_bragg_peak_of_the_cations": 0.22, "barriers_ev": {"electrons": 0.341, "holes": 2.004}, "r2scan_gap_at_one_k_point_ev": 1.369, "largest_force_left_ev_angstrom": 0.046, "structure_from_learned_potential": {"lattice_angstrom": [[9.228, 5.328, 0.0], [-9.228, 5.328, 0.0], [0.0, 0.0, 46.179]], "sites_fractional": [["Si", 0.0043, 0.4988, 0.5945], ["Si", 0.1639, 0.8269, 0.5958], ["Si", 0.9996, 0.9993, 0.5908], ["Si", 0.1662, 0.3326, 0.5878], ["Si", 0.3317, 0.6657, 0.5938], ["Si", 0.3283, 0.1645, 0.5945], ["Si", 0.4934, 0.4953, 0.596], ["Si", 0.6661, 0.8322, 0.5942], ["Si", 0.4998, 0.9988, 0.5941], ["Si", 0.6688, 0.333, 0.5946], ["Si", 0.8297, 0.6645, 0.5956], ["Si", 0.8345, 0.1655, 0.5939], ["C", 0.1666, 0.6652, 0.5797], ["C", 0.3312, 0.9986, 0.5815], ["C", 0.166, 0.1637, 0.5776], ["C", 0.3352, 0.5009, 0.5793], ["C", 0.5003, 0.8326, 0.5803], ["C", 0.4977, 0.331, 0.5817], ["C", 0.6622, 0.662, 0.5816], ["C", 0.8321, 0.9982, 0.5797], ["C", 0.6669, 0.1654, 0.5805], ["C", 0.8357, 0.501, 0.5808], ["C", 0.9974, 0.8307, 0.5807], ["C", 0.9978, 0.3323, 0.5787], ["Si", 0.1663, 0.6665, 0.5392], ["Si", 0.3328, 0.9998, 0.5398], ["Si", 0.1668, 0.1655, 0.5377], ["Si", 0.3348, 0.5012, 0.5386], ["Si", 0.5, 0.8333, 0.5393], ["Si", 0.4996, 0.333, 0.5398], ["Si", 0.6655, 0.6652, 0.5398], ["Si", 0.8326, 0.9995, 0.5388], ["Si", 0.6667, 0.1666, 0.5394], ["Si", 0.8342, 0.5007, 0.5397], ["Si", 0.9994, 0.832, 0.5394], ["Si", 0.9987, 0.3336, 0.5383], ["C", 0.1667, 0.5, 0.5254], ["C", 0.3333, 0.8333, 0.5254], ["C", 0.1667, 1.0, 0.5254], ["C", 0.3333, 0.3333, 0.5254], ["C", 0.5, 0.6667, 0.5254], ["C", 0.5, 0.1667, 0.5254], ["C", 0.6667, 0.5, 0.5254], ["C", 0.8333, 0.8333, 0.5254], ["C", 0.6667, 1.0, 0.5254], ["C", 0.8333, 0.3333, 0.5254], ["C", 0.0, 0.6667, 0.5254], ["C", 0.0, 0.1667, 0.5254], ["Si", 0.1667, 0.5, 0.4844], ["Si", 0.3333, 0.8333, 0.4844], ["Si", 0.1667, 1.0, 0.4844], ["Si", 0.3333, 0.3333, 0.4844], ["Si", 0.5, 0.6667, 0.4844], ["Si", 0.5, 0.1667, 0.4844], ["Si", 0.6667, 0.5, 0.4844], ["Si", 0.8333, 0.8333, 0.4844], ["Si", 0.6667, 1.0, 0.4844], ["Si", 0.8333, 0.3333, 0.4844], ["Si", 0.0, 0.6667, 0.4844], ["Si", 0.0, 0.1667, 0.4844], ["C", 0.1667, 0.6667, 0.4707], ["C", 0.3333, 0.0, 0.4707], ["C", 0.1667, 0.1667, 0.4707], ["C", 0.3333, 0.5, 0.4707], ["C", 0.5, 0.8333, 0.4707], ["C", 0.5, 0.3333, 0.4707], ["C", 0.6667, 0.6667, 0.4707], ["C", 0.8333, 0.0, 0.4707], ["C", 0.6667, 0.1667, 0.4707], ["C", 0.8333, 0.5, 0.4707], ["C", 0.0, 0.8333, 0.4707], ["C", 0.0, 0.3333, 0.4707], ["Si", 0.1667, 0.6667, 0.4299], ["Si", 0.3333, 0.0, 0.4299], ["Si", 0.1667, 0.1667, 0.4299], ["Si", 0.3333, 0.5, 0.4299], ["Si", 0.5, 0.8333, 0.4299], ["Si", 0.5, 0.3333, 0.4299], ["Si", 0.6667, 0.6667, 0.4299], ["Si", 0.8333, 0.0, 0.4299], ["Si", 0.6667, 0.1667, 0.4299], ["Si", 0.8333, 0.5, 0.4299], ["Si", 0.0, 0.8333, 0.4299], ["Si", 0.0, 0.3333, 0.4299], ["C", 1.0, 0.5, 0.4163], ["C", 0.1667, 0.8333, 0.4163], ["C", 0.0, 0.0, 0.4163], ["C", 0.1667, 0.3333, 0.4163], ["C", 0.3333, 0.6667, 0.4163], ["C", 0.3333, 0.1667, 0.4163], ["C", 0.5, 0.5, 0.4163], ["C", 0.6667, 0.8333, 0.4163], ["C", 0.5, 1.0, 0.4163], ["C", 0.6667, 0.3333, 0.4163], ["C", 0.8333, 0.6667, 0.4163], ["C", 0.8333, 0.1667, 0.4163], ["Si", 1.0, 0.5, 0.3753], ["Si", 0.1667, 0.8333, 0.3753], ["Si", 0.0, 0.0, 0.3753], ["Si", 0.1667, 0.3333, 0.3753], ["Si", 0.3333, 0.6667, 0.3753], ["Si", 0.3333, 0.1667, 0.3753], ["Si", 0.5, 0.5, 0.3753], ["Si", 0.6667, 0.8333, 0.3753], ["Si", 0.5, 1.0, 0.3753], ["Si", 0.6667, 0.3333, 0.3753], ["Si", 0.8333, 0.6667, 0.3753], ["Si", 0.8333, 0.1667, 0.3753], ["C", 0.1667, 0.6667, 0.3617], ["C", 0.3333, 0.0, 0.3617], ["C", 0.1667, 0.1667, 0.3617], ["C", 0.3333, 0.5, 0.3617], ["C", 0.5, 0.8333, 0.3617], ["C", 0.5, 0.3333, 0.3617], ["C", 0.6667, 0.6667, 0.3617], ["C", 0.8333, 0.0, 0.3617], ["C", 0.6667, 0.1667, 0.3617], ["C", 0.8333, 0.5, 0.3617], ["C", 0.0, 0.8333, 0.3617], ["C", 0.0, 0.3333, 0.3617], ["H", 0.1667, 0.6667, 0.3385], ["H", 0.3333, 0.0, 0.3385], ["H", 0.1667, 0.1667, 0.3385], ["H", 0.3333, 0.5, 0.3385], ["H", 0.5, 0.8333, 0.3385], ["H", 0.5, 0.3333, 0.3385], ["H", 0.6667, 0.6667, 0.3385], ["H", 0.8333, 0.0, 0.3385], ["H", 0.6667, 0.1667, 0.3385], ["H", 0.8333, 0.5, 0.3385], ["H", 0.0, 0.8333, 0.3385], ["H", 0.0, 0.3333, 0.3385], ["Si", 0.0026, 0.5057, 0.0003], ["Si", 0.1661, 0.8405, 0.9972], ["Si", 0.0018, 0.9997, 0.0002], ["Si", 0.1648, 0.3414, 0.9986], ["Si", 0.3398, 0.673, 0.9978], ["Si", 0.3337, 0.1717, 0.0067], ["Si", 0.5056, 0.5097, 0.9974], ["Si", 0.6696, 0.8437, 0.0009], ["Si", 0.4992, 0.005, 0.0002], ["Si", 0.6707, 0.3419, 0.9983], ["Si", 0.8388, 0.6771, 0.0005], ["Si", 0.8388, 0.1752, 0.0022], ["C", 0.1718, 0.6743, 0.0116], ["C", 0.3335, 0.0039, 0.0134], ["C", 0.1671, 0.1735, 0.0125], ["C", 0.3361, 0.5038, 0.0118], ["C", 0.501, 0.8396, 0.014], ["C", 0.5025, 0.3403, 0.0122], ["C", 0.6684, 0.6738, 0.0133], ["C", 0.8371, 0.0055, 0.0142], ["C", 0.6665, 0.1726, 0.0132], ["C", 0.8346, 0.5056, 0.0131], ["C", 0.0046, 0.8377, 0.015], ["C", 0.0037, 0.3405, 0.0153], ["Si", 0.1676, 0.6682, 0.0534], ["Si", 0.3329, 0.9995, 0.055], ["Si", 0.1661, 0.168, 0.0548], ["Si", 0.3338, 0.5012, 0.0535], ["Si", 0.5, 0.834, 0.0545], ["Si", 0.5011, 0.3353, 0.0547], ["Si", 0.6667, 0.6682, 0.0542], ["Si", 0.8336, 0.0001, 0.0547], ["Si", 0.6667, 0.1679, 0.0543], ["Si", 0.8338, 0.5007, 0.0542], ["Si", 0.0007, 0.8333, 0.0548], ["Si", 0.0011, 0.335, 0.0551], ["C", 0.1667, 0.5, 0.068], ["C", 0.3333, 0.8333, 0.068], ["C", 0.1667, 1.0, 0.068], ["C", 0.3333, 0.3333, 0.068], ["C", 0.5, 0.6667, 0.068], ["C", 0.5, 0.1667, 0.068], ["C", 0.6667, 0.5, 0.068], ["C", 0.8333, 0.8333, 0.068], ["C", 0.6667, 1.0, 0.068], ["C", 0.8333, 0.3333, 0.068], ["C", 0.0, 0.6667, 0.068], ["C", 0.0, 0.1667, 0.068], ["Si", 0.1667, 0.5, 0.109], ["Si", 0.3333, 0.8333, 0.109], ["Si", 0.1667, 1.0, 0.109], ["Si", 0.3333, 0.3333, 0.109], ["Si", 0.5, 0.6667, 0.109], ["Si", 0.5, 0.1667, 0.109], ["Si", 0.6667, 0.5, 0.109], ["Si", 0.8333, 0.8333, 0.109], ["Si", 0.6667, 1.0, 0.109], ["Si", 0.8333, 0.3333, 0.109], ["Si", 0.0, 0.6667, 0.109], ["Si", 0.0, 0.1667, 0.109], ["C", 0.1667, 0.6667, 0.1227], ["C", 0.3333, 0.0, 0.1227], ["C", 0.1667, 0.1667, 0.1227], ["C", 0.3333, 0.5, 0.1227], ["C", 0.5, 0.8333, 0.1227], ["C", 0.5, 0.3333, 0.1227], ["C", 0.6667, 0.6667, 0.1227], ["C", 0.8333, 0.0, 0.1227], ["C", 0.6667, 0.1667, 0.1227], ["C", 0.8333, 0.5, 0.1227], ["C", 0.0, 0.8333, 0.1227], ["C", 0.0, 0.3333, 0.1227], ["Si", 0.1667, 0.6667, 0.1636], ["Si", 0.3333, 0.0, 0.1636], ["Si", 0.1667, 0.1667, 0.1636], ["Si", 0.3333, 0.5, 0.1636], ["Si", 0.5, 0.8333, 0.1636], ["Si", 0.5, 0.3333, 0.1636], ["Si", 0.6667, 0.6667, 0.1636], ["Si", 0.8333, 0.0, 0.1636], ["Si", 0.6667, 0.1667, 0.1636], ["Si", 0.8333, 0.5, 0.1636], ["Si", 0.0, 0.8333, 0.1636], ["Si", 0.0, 0.3333, 0.1636], ["C", 1.0, 0.5, 0.1771], ["C", 0.1667, 0.8333, 0.1771], ["C", 0.0, 0.0, 0.1771], ["C", 0.1667, 0.3333, 0.1771], ["C", 0.3333, 0.6667, 0.1771], ["C", 0.3333, 0.1667, 0.1771], ["C", 0.5, 0.5, 0.1771], ["C", 0.6667, 0.8333, 0.1771], ["C", 0.5, 1.0, 0.1771], ["C", 0.6667, 0.3333, 0.1771], ["C", 0.8333, 0.6667, 0.1771], ["C", 0.8333, 0.1667, 0.1771], ["Si", 1.0, 0.5, 0.2181], ["Si", 0.1667, 0.8333, 0.2181], ["Si", 0.0, 0.0, 0.2181], ["Si", 0.1667, 0.3333, 0.2181], ["Si", 0.3333, 0.6667, 0.2181], ["Si", 0.3333, 0.1667, 0.2181], ["Si", 0.5, 0.5, 0.2181], ["Si", 0.6667, 0.8333, 0.2181], ["Si", 0.5, 1.0, 0.2181], ["Si", 0.6667, 0.3333, 0.2181], ["Si", 0.8333, 0.6667, 0.2181], ["Si", 0.8333, 0.1667, 0.2181], ["C", 0.1667, 0.6667, 0.2318], ["C", 0.3333, 0.0, 0.2318], ["C", 0.1667, 0.1667, 0.2318], ["C", 0.3333, 0.5, 0.2318], ["C", 0.5, 0.8333, 0.2318], ["C", 0.5, 0.3333, 0.2318], ["C", 0.6667, 0.6667, 0.2318], ["C", 0.8333, 0.0, 0.2318], ["C", 0.6667, 0.1667, 0.2318], ["C", 0.8333, 0.5, 0.2318], ["C", 0.0, 0.8333, 0.2318], ["C", 0.0, 0.3333, 0.2318], ["H", 0.1667, 0.6667, 0.2549], ["H", 0.3333, 0.0, 0.2549], ["H", 0.1667, 0.1667, 0.2549], ["H", 0.3333, 0.5, 0.2549], ["H", 0.5, 0.8333, 0.2549], ["H", 0.5, 0.3333, 0.2549], ["H", 0.6667, 0.6667, 0.2549], ["H", 0.8333, 0.0, 0.2549], ["H", 0.6667, 0.1667, 0.2549], ["H", 0.8333, 0.5, 0.2549], ["H", 0.0, 0.8333, 0.2549], ["H", 0.0, 0.3333, 0.2549], ["O", 0.8992, 0.0134, 0.7806], ["N", 0.0107, 0.489, 0.633], ["O", 0.2949, 0.5704, 0.6816], ["O", 0.2515, 0.3503, 0.8367], ["O", 0.8592, 0.9161, 0.6738], ["Ga", 0.788, 0.5768, 0.7167], ["O", 0.5809, 0.621, 0.7926], ["O", 0.8375, 0.9976, 0.8773], ["O", 0.082, 0.9143, 0.6865], ["Si", 0.9536, 0.3833, 0.8837], ["Si", 0.3633, 0.1961, 0.8989], ["Si", 0.4501, 0.3849, 0.7235], ["O", 0.616, 0.7849, 0.9062], ["O", 0.4311, 0.3297, 0.8015], ["Si", 0.3017, 0.0654, 0.7517], ["N", 0.7394, 0.469, 0.6817], ["Si", 0.6878, 0.8446, 0.6642], ["Ga", 0.0025, 0.8322, 0.6475], ["Ga", 0.2311, 0.4614, 0.7575], ["O", 0.296, 0.17, 0.6304], ["O", 0.4022, 0.5047, 0.7351], ["Si", 0.5413, 0.8938, 0.8969], ["O", 0.6629, 0.3605, 0.9631], ["N", 0.1616, 0.8607, 0.9607], ["O", 0.6132, 0.4483, 0.7345], ["O", 0.7973, 0.0585, 0.8259], ["N", 0.6902, 0.5108, 0.9099], ["Ga", 0.1981, 0.8332, 0.7002], ["O", 0.3041, 0.0294, 0.9055], ["Si", 0.0076, 0.4781, 0.711], ["O", 0.9295, 0.5267, 0.8813], ["N", 0.9013, 0.3153, 0.6897], ["N", 0.8025, 0.2492, 0.8656], ["O", 0.3105, 0.6329, 0.781], ["O", 0.8884, 0.4869, 0.7351], ["Ga", 0.9756, 0.3112, 0.6518], ["O", 0.9982, 0.485, 0.9653], ["Si", 0.2563, 0.272, 0.8077], ["O", 0.677, 0.8378, 0.6293], ["O", 0.6632, 0.8602, 0.9649], ["Si", 0.0255, 0.9728, 0.7902], ["O", 0.6238, 0.9467, 0.6754], ["Ga", 0.455, 0.6619, 0.7054], ["O", 0.0136, 0.9871, 0.9662], ["Si", 0.2528, 0.3772, 0.8711], ["Ga", 0.6551, 0.288, 0.8501], ["Ga", 0.6793, 0.0427, 0.9499], ["N", 0.6784, 0.4896, 0.8369], ["O", 0.3224, 0.9523, 0.7299], ["N", 0.8244, 0.6641, 0.6341], ["O", 0.4401, 0.2847, 0.9287], ["O", 0.4356, 0.3866, 0.6882], ["Si", 0.4795, 0.0114, 0.8022], ["O", 0.4744, 0.484, 0.6327], ["O", 0.136, 0.9845, 0.7631], ["O", 0.8563, 0.7005, 0.966], ["Si", 0.8656, 0.6207, 0.8984], ["Si", 0.7565, 0.07, 0.8588], ["N", 0.0795, 0.6367, 0.6921], ["O", 0.6461, 0.0453, 0.9128], ["O", 0.0205, 0.0145, 0.628], ["O", 0.9556, 0.341, 0.9175], ["Ga", 0.5785, 0.4865, 0.8744], ["O", 0.5024, 0.9975, 0.6292], ["O", 0.9932, 0.7273, 0.9197], ["O", 0.383, 0.8146, 0.9107], ["Ga", 0.8739, 0.6213, 0.8141], ["Si", 0.9416, 0.9141, 0.704], ["Ga", 0.3189, 0.4331, 0.664], ["Si", 0.1502, 0.1737, 0.641], ["O", 0.3635, 0.6776, 0.9629], ["N", 0.8446, 0.187, 0.9657], ["O", 0.338, 0.8711, 0.8147], ["O", 0.8899, 0.887, 0.9243], ["O", 0.1629, 0.3164, 0.623], ["N", 0.5315, 0.5253, 0.9601], ["Si", 0.5897, 0.4254, 0.9399], ["Si", 0.5898, 0.476, 0.8023], ["O", 0.4172, 0.5077, 0.8789], ["O", 0.569, 0.1421, 0.8235], ["O", 0.6815, 0.346, 0.6294], ["O", 0.1167, 0.4097, 0.8745], ["N", 0.1493, 0.8077, 0.6321], ["Si", 0.5004, 0.9851, 0.6638], ["Ga", 0.6227, 0.5373, 0.6623], ["O", 0.8295, 0.2328, 0.781], ["O", 0.8664, 0.769, 0.7235], ["O", 0.5327, 0.1307, 0.6797], ["O", 0.7269, 0.4665, 0.7854], ["Ga", 0.7638, 0.3379, 0.7613], ["N", 0.1276, 0.2501, 0.6716], ["Si", 0.7909, 0.0732, 0.7914], ["O", 0.5023, 0.8002, 0.7353], ["Ga", 0.5249, 0.6863, 0.9449], ["O", 0.3465, 0.8535, 0.6758], ["O", 0.6517, 0.1908, 0.7331], ["O", 0.4951, 0.006, 0.9644], ["Ga", 0.3077, 0.9066, 0.9332], ["O", 0.1346, 0.3389, 0.9634], ["O", 0.9473, 0.8118, 0.8038], ["Ga", 0.0274, 0.2361, 0.7082], ["Si", 0.8007, 0.8529, 0.8954], ["O", 0.3257, 0.6582, 0.6285], ["O", 0.5818, 0.9428, 0.8632], ["O", 0.8243, 0.7312, 0.8776], ["Ga", 0.8476, 0.5017, 0.6468], ["O", 0.9775, 0.0573, 0.7216], ["N", 0.6062, 0.6849, 0.6817], ["O", 0.2381, 0.2355, 0.8888], ["O", 0.8474, 0.1628, 0.6288], ["Ga", 0.1903, 0.6676, 0.6532], ["Ga", 0.5326, 0.9923, 0.7416], ["Ga", 0.5183, 0.7416, 0.7757], ["O", 0.3485, 0.221, 0.737], ["Ga", 0.7015, 0.2745, 0.6931], ["O", 0.4938, 0.2711, 0.8734], ["Ga", 0.2077, 0.6933, 0.8035], ["Si", 0.9866, 0.8362, 0.9463], ["N", 0.5959, 0.9564, 0.7827], ["Si", 0.9862, 0.3379, 0.9511], ["O", 0.1928, 0.3148, 0.7809], ["O", 0.4258, 0.0772, 0.775], ["O", 0.1494, 0.0967, 0.8117], ["O", 0.0243, 0.5858, 0.812], ["N", 0.0918, 0.4063, 0.7303]]}, "structure_after_r2scan": {"lattice_angstrom": [[9.228, 5.328, 0.0], [-9.228, 5.328, 0.0], [0.0, 0.0, 46.179]], "sites_fractional": [["Si", 0.003, 0.4954, 0.594], ["Si", 0.1619, 0.824, 0.5957], ["Si", 0.9979, 0.9961, 0.5906], ["Si", 0.1644, 0.3295, 0.588], ["Si", 0.3307, 0.6631, 0.5937], ["Si", 0.3276, 0.1617, 0.594], ["Si", 0.4917, 0.4917, 0.5956], ["Si", 0.6648, 0.8288, 0.594], ["Si", 0.4987, 0.9953, 0.594], ["Si", 0.6667, 0.3296, 0.5941], ["Si", 0.8276, 0.6603, 0.5954], ["Si", 0.8325, 0.1622, 0.5936], ["C", 0.1656, 0.6629, 0.5796], ["C", 0.3302, 0.9956, 0.5816], ["C", 0.1646, 0.1613, 0.5776], ["C", 0.3331, 0.4977, 0.5794], ["C", 0.4995, 0.8299, 0.5803], ["C", 0.4967, 0.3284, 0.5814], ["C", 0.6609, 0.6593, 0.5815], ["C", 0.8306, 0.9951, 0.5797], ["C", 0.6651, 0.1624, 0.5804], ["C", 0.8343, 0.4978, 0.5806], ["C", 0.9959, 0.8278, 0.5806], ["C", 0.9967, 0.3292, 0.5786], ["Si", 0.1663, 0.6662, 0.5392], ["Si", 0.3327, 0.9992, 0.5398], ["Si", 0.1666, 0.1652, 0.5377], ["Si", 0.3345, 0.5007, 0.5387], ["Si", 0.4999, 0.8327, 0.5393], ["Si", 0.4993, 0.3324, 0.5397], ["Si", 0.6652, 0.6647, 0.5398], ["Si", 0.8323, 0.999, 0.5388], ["Si", 0.6664, 0.1659, 0.5394], ["Si", 0.8341, 0.5002, 0.5395], ["Si", 0.999, 0.8315, 0.5393], ["Si", 0.9986, 0.3331, 0.5383], ["C", 0.1667, 0.5, 0.5254], ["C", 0.3333, 0.8333, 0.5254], ["C", 0.1667, 1.0, 0.5254], ["C", 0.3333, 0.3333, 0.5254], ["C", 0.5, 0.6667, 0.5254], ["C", 0.5, 0.1667, 0.5254], ["C", 0.6667, 0.5, 0.5254], ["C", 0.8333, 0.8333, 0.5254], ["C", 0.6667, 1.0, 0.5254], ["C", 0.8333, 0.3333, 0.5254], ["C", 0.0, 0.6667, 0.5254], ["C", 0.0, 0.1667, 0.5254], ["Si", 0.1667, 0.5, 0.4844], ["Si", 0.3333, 0.8333, 0.4844], ["Si", 0.1667, 1.0, 0.4844], ["Si", 0.3333, 0.3333, 0.4844], ["Si", 0.5, 0.6667, 0.4844], ["Si", 0.5, 0.1667, 0.4844], ["Si", 0.6667, 0.5, 0.4844], ["Si", 0.8333, 0.8333, 0.4844], ["Si", 0.6667, 1.0, 0.4844], ["Si", 0.8333, 0.3333, 0.4844], ["Si", 0.0, 0.6667, 0.4844], ["Si", 0.0, 0.1667, 0.4844], ["C", 0.1667, 0.6667, 0.4707], ["C", 0.3333, 0.0, 0.4707], ["C", 0.1667, 0.1667, 0.4707], ["C", 0.3333, 0.5, 0.4707], ["C", 0.5, 0.8333, 0.4707], ["C", 0.5, 0.3333, 0.4707], ["C", 0.6667, 0.6667, 0.4707], ["C", 0.8333, 0.0, 0.4707], ["C", 0.6667, 0.1667, 0.4707], ["C", 0.8333, 0.5, 0.4707], ["C", 0.0, 0.8333, 0.4707], ["C", 0.0, 0.3333, 0.4707], ["Si", 0.1667, 0.6667, 0.4299], ["Si", 0.3333, 0.0, 0.4299], ["Si", 0.1667, 0.1667, 0.4299], ["Si", 0.3333, 0.5, 0.4299], ["Si", 0.5, 0.8333, 0.4299], ["Si", 0.5, 0.3333, 0.4299], ["Si", 0.6667, 0.6667, 0.4299], ["Si", 0.8333, 0.0, 0.4299], ["Si", 0.6667, 0.1667, 0.4299], ["Si", 0.8333, 0.5, 0.4299], ["Si", 0.0, 0.8333, 0.4299], ["Si", 0.0, 0.3333, 0.4299], ["C", 1.0, 0.5, 0.4163], ["C", 0.1667, 0.8333, 0.4163], ["C", 0.0, 0.0, 0.4163], ["C", 0.1667, 0.3333, 0.4163], ["C", 0.3333, 0.6667, 0.4163], ["C", 0.3333, 0.1667, 0.4163], ["C", 0.5, 0.5, 0.4163], ["C", 0.6667, 0.8333, 0.4163], ["C", 0.5, 1.0, 0.4163], ["C", 0.6667, 0.3333, 0.4163], ["C", 0.8333, 0.6667, 0.4163], ["C", 0.8333, 0.1667, 0.4163], ["Si", 1.0, 0.5, 0.3753], ["Si", 0.1667, 0.8333, 0.3753], ["Si", 0.0, 0.0, 0.3753], ["Si", 0.1667, 0.3333, 0.3753], ["Si", 0.3333, 0.6667, 0.3753], ["Si", 0.3333, 0.1667, 0.3753], ["Si", 0.5, 0.5, 0.3753], ["Si", 0.6667, 0.8333, 0.3753], ["Si", 0.5, 1.0, 0.3753], ["Si", 0.6667, 0.3333, 0.3753], ["Si", 0.8333, 0.6667, 0.3753], ["Si", 0.8333, 0.1667, 0.3753], ["C", 0.1667, 0.6667, 0.3617], ["C", 0.3333, 0.0, 0.3617], ["C", 0.1667, 0.1667, 0.3617], ["C", 0.3333, 0.5, 0.3617], ["C", 0.5, 0.8333, 0.3617], ["C", 0.5, 0.3333, 0.3617], ["C", 0.6667, 0.6667, 0.3617], ["C", 0.8333, 0.0, 0.3617], ["C", 0.6667, 0.1667, 0.3617], ["C", 0.8333, 0.5, 0.3617], ["C", 0.0, 0.8333, 0.3617], ["C", 0.0, 0.3333, 0.3617], ["H", 0.1667, 0.6667, 0.3385], ["H", 0.3333, 0.0, 0.3385], ["H", 0.1667, 0.1667, 0.3385], ["H", 0.3333, 0.5, 0.3385], ["H", 0.5, 0.8333, 0.3385], ["H", 0.5, 0.3333, 0.3385], ["H", 0.6667, 0.6667, 0.3385], ["H", 0.8333, 0.0, 0.3385], ["H", 0.6667, 0.1667, 0.3385], ["H", 0.8333, 0.5, 0.3385], ["H", 0.0, 0.8333, 0.3385], ["H", 0.0, 0.3333, 0.3385], ["Si", 0.0015, 0.503, 0.0001], ["Si", 0.1659, 0.8377, 0.9973], ["Si", 0.0016, 0.9972, 0.9999], ["Si", 0.1641, 0.3389, 0.9987], ["Si", 0.3388, 0.6702, 0.998], ["Si", 0.3335, 0.1698, 0.0062], ["Si", 0.5048, 0.5069, 0.9974], ["Si", 0.6692, 0.8408, 0.0008], ["Si", 0.499, 0.0026, 0.0002], ["Si", 0.6697, 0.3395, 0.9985], ["Si", 0.8386, 0.6747, 0.0004], ["Si", 0.838, 0.1726, 0.002], ["C", 0.1708, 0.6716, 0.0116], ["C", 0.3333, 0.0023, 0.0133], ["C", 0.1667, 0.1714, 0.0124], ["C", 0.3355, 0.5016, 0.0119], ["C", 0.5007, 0.8374, 0.014], ["C", 0.5018, 0.3381, 0.0124], ["C", 0.6682, 0.6716, 0.0131], ["C", 0.837, 0.0034, 0.014], ["C", 0.6662, 0.1706, 0.0131], ["C", 0.8343, 0.5038, 0.0131], ["C", 0.004, 0.8356, 0.015], ["C", 0.0028, 0.3386, 0.0152], ["Si", 0.1673, 0.6675, 0.0534], ["Si", 0.3329, 0.9993, 0.0549], ["Si", 0.1661, 0.1676, 0.0548], ["Si", 0.3336, 0.5005, 0.0535], ["Si", 0.5, 0.8337, 0.0544], ["Si", 0.5006, 0.3347, 0.0547], ["Si", 0.6666, 0.6678, 0.0541], ["Si", 0.8336, 0.9996, 0.0546], ["Si", 0.6666, 0.1675, 0.0542], ["Si", 0.8338, 0.5004, 0.0541], ["Si", 0.0005, 0.8329, 0.0547], ["Si", 0.0009, 0.3347, 0.055], ["C", 0.1667, 0.5, 0.068], ["C", 0.3333, 0.8333, 0.068], ["C", 0.1667, 1.0, 0.068], ["C", 0.3333, 0.3333, 0.068], ["C", 0.5, 0.6667, 0.068], ["C", 0.5, 0.1667, 0.068], ["C", 0.6667, 0.5, 0.068], ["C", 0.8333, 0.8333, 0.068], ["C", 0.6667, 1.0, 0.068], ["C", 0.8333, 0.3333, 0.068], ["C", 0.0, 0.6667, 0.068], ["C", 0.0, 0.1667, 0.068], ["Si", 0.1667, 0.5, 0.109], ["Si", 0.3333, 0.8333, 0.109], ["Si", 0.1667, 1.0, 0.109], ["Si", 0.3333, 0.3333, 0.109], ["Si", 0.5, 0.6667, 0.109], ["Si", 0.5, 0.1667, 0.109], ["Si", 0.6667, 0.5, 0.109], ["Si", 0.8333, 0.8333, 0.109], ["Si", 0.6667, 1.0, 0.109], ["Si", 0.8333, 0.3333, 0.109], ["Si", 0.0, 0.6667, 0.109], ["Si", 0.0, 0.1667, 0.109], ["C", 0.1667, 0.6667, 0.1227], ["C", 0.3333, 0.0, 0.1227], ["C", 0.1667, 0.1667, 0.1227], ["C", 0.3333, 0.5, 0.1227], ["C", 0.5, 0.8333, 0.1227], ["C", 0.5, 0.3333, 0.1227], ["C", 0.6667, 0.6667, 0.1227], ["C", 0.8333, 0.0, 0.1227], ["C", 0.6667, 0.1667, 0.1227], ["C", 0.8333, 0.5, 0.1227], ["C", 0.0, 0.8333, 0.1227], ["C", 0.0, 0.3333, 0.1227], ["Si", 0.1667, 0.6667, 0.1636], ["Si", 0.3333, 0.0, 0.1636], ["Si", 0.1667, 0.1667, 0.1636], ["Si", 0.3333, 0.5, 0.1636], ["Si", 0.5, 0.8333, 0.1636], ["Si", 0.5, 0.3333, 0.1636], ["Si", 0.6667, 0.6667, 0.1636], ["Si", 0.8333, 0.0, 0.1636], ["Si", 0.6667, 0.1667, 0.1636], ["Si", 0.8333, 0.5, 0.1636], ["Si", 0.0, 0.8333, 0.1636], ["Si", 0.0, 0.3333, 0.1636], ["C", 1.0, 0.5, 0.1771], ["C", 0.1667, 0.8333, 0.1771], ["C", 0.0, 0.0, 0.1771], ["C", 0.1667, 0.3333, 0.1771], ["C", 0.3333, 0.6667, 0.1771], ["C", 0.3333, 0.1667, 0.1771], ["C", 0.5, 0.5, 0.1771], ["C", 0.6667, 0.8333, 0.1771], ["C", 0.5, 1.0, 0.1771], ["C", 0.6667, 0.3333, 0.1771], ["C", 0.8333, 0.6667, 0.1771], ["C", 0.8333, 0.1667, 0.1771], ["Si", 1.0, 0.5, 0.2181], ["Si", 0.1667, 0.8333, 0.2181], ["Si", 0.0, 0.0, 0.2181], ["Si", 0.1667, 0.3333, 0.2181], ["Si", 0.3333, 0.6667, 0.2181], ["Si", 0.3333, 0.1667, 0.2181], ["Si", 0.5, 0.5, 0.2181], ["Si", 0.6667, 0.8333, 0.2181], ["Si", 0.5, 1.0, 0.2181], ["Si", 0.6667, 0.3333, 0.2181], ["Si", 0.8333, 0.6667, 0.2181], ["Si", 0.8333, 0.1667, 0.2181], ["C", 0.1667, 0.6667, 0.2318], ["C", 0.3333, 0.0, 0.2318], ["C", 0.1667, 0.1667, 0.2318], ["C", 0.3333, 0.5, 0.2318], ["C", 0.5, 0.8333, 0.2318], ["C", 0.5, 0.3333, 0.2318], ["C", 0.6667, 0.6667, 0.2318], ["C", 0.8333, 0.0, 0.2318], ["C", 0.6667, 0.1667, 0.2318], ["C", 0.8333, 0.5, 0.2318], ["C", 0.0, 0.8333, 0.2318], ["C", 0.0, 0.3333, 0.2318], ["H", 0.1667, 0.6667, 0.2549], ["H", 0.3333, 0.0, 0.2549], ["H", 0.1667, 0.1667, 0.2549], ["H", 0.3333, 0.5, 0.2549], ["H", 0.5, 0.8333, 0.2549], ["H", 0.5, 0.3333, 0.2549], ["H", 0.6667, 0.6667, 0.2549], ["H", 0.8333, 0.0, 0.2549], ["H", 0.6667, 0.1667, 0.2549], ["H", 0.8333, 0.5, 0.2549], ["H", 0.0, 0.8333, 0.2549], ["H", 0.0, 0.3333, 0.2549], ["O", 0.8941, 0.9929, 0.7803], ["N", 0.0095, 0.4835, 0.6326], ["O", 0.2941, 0.5575, 0.6821], ["O", 0.235, 0.3237, 0.8361], ["O", 0.8569, 0.8993, 0.6734], ["Ga", 0.784, 0.5614, 0.7166], ["O", 0.5764, 0.601, 0.7917], ["O", 0.8404, 0.9869, 0.8765], ["O", 0.0799, 0.9021, 0.6876], ["Si", 0.9547, 0.3731, 0.8834], ["Si", 0.3655, 0.1862, 0.8991], ["Si", 0.4463, 0.3647, 0.7229], ["O", 0.621, 0.7773, 0.906], ["O", 0.4267, 0.3115, 0.8025], ["Si", 0.2988, 0.0462, 0.7518], ["N", 0.7378, 0.4573, 0.6813], ["Si", 0.6844, 0.8315, 0.664], ["Ga", 0.996, 0.8251, 0.6479], ["Ga", 0.228, 0.4415, 0.7571], ["O", 0.2943, 0.1649, 0.6298], ["O", 0.3986, 0.484, 0.7349], ["Si", 0.5466, 0.886, 0.897], ["O", 0.6598, 0.3551, 0.9633], ["N", 0.1624, 0.8556, 0.9605], ["O", 0.6094, 0.4269, 0.7339], ["O", 0.7947, 0.0445, 0.8253], ["N", 0.6894, 0.5018, 0.9098], ["Ga", 0.1962, 0.8197, 0.7004], ["O", 0.3102, 0.0204, 0.906], ["Si", 0.0065, 0.4658, 0.7109], ["O", 0.9282, 0.5152, 0.8812], ["N", 0.901, 0.3048, 0.6892], ["N", 0.8051, 0.2384, 0.865], ["O", 0.3075, 0.6139, 0.7808], ["O", 0.8852, 0.4718, 0.7348], ["Ga", 0.9776, 0.306, 0.6511], ["O", 0.9958, 0.4798, 0.9651], ["Si", 0.2502, 0.2501, 0.8073], ["O", 0.6768, 0.8305, 0.6291], ["O", 0.6626, 0.8555, 0.9647], ["Si", 0.0207, 0.9515, 0.7891], ["O", 0.6208, 0.9342, 0.6753], ["Ga", 0.4538, 0.6443, 0.7056], ["O", 0.0142, 0.9812, 0.966], ["Si", 0.2506, 0.3619, 0.8701], ["Ga", 0.6541, 0.2732, 0.8497], ["Ga", 0.679, 0.0373, 0.95], ["N", 0.6773, 0.4743, 0.8364], ["O", 0.3241, 0.9344, 0.7304], ["N", 0.8213, 0.6552, 0.6341], ["O", 0.4391, 0.2792, 0.9284], ["O", 0.4326, 0.3696, 0.6878], ["Si", 0.4771, 0.9948, 0.8022], ["O", 0.4721, 0.4765, 0.6323], ["O", 0.1299, 0.9631, 0.7615], ["O", 0.8563, 0.6956, 0.9657], ["Si", 0.8659, 0.6105, 0.8986], ["Si", 0.7587, 0.0593, 0.8583], ["N", 0.0775, 0.6245, 0.6919], ["O", 0.6505, 0.0382, 0.9126], ["O", 0.018, 0.009, 0.6278], ["O", 0.958, 0.3339, 0.9173], ["Ga", 0.5799, 0.474, 0.8739], ["O", 0.5009, 0.989, 0.629], ["O", 0.9936, 0.717, 0.9198], ["O", 0.3891, 0.8058, 0.9113], ["Ga", 0.8688, 0.6006, 0.8136], ["Si", 0.9375, 0.8995, 0.7043], ["Ga", 0.3172, 0.4202, 0.6645], ["Si", 0.1486, 0.1664, 0.6407], ["O", 0.3623, 0.6743, 0.9632], ["N", 0.8436, 0.1832, 0.9655], ["O", 0.3384, 0.8508, 0.8147], ["O", 0.8981, 0.883, 0.9233], ["O", 0.1584, 0.3101, 0.6234], ["N", 0.5297, 0.5205, 0.9599], ["Si", 0.5876, 0.4197, 0.9399], ["Si", 0.5853, 0.4574, 0.8022], ["O", 0.417, 0.4941, 0.8758], ["O", 0.5679, 0.1259, 0.8234], ["O", 0.6791, 0.3422, 0.6289], ["O", 0.118, 0.3996, 0.8743], ["N", 0.1429, 0.8018, 0.6321], ["Si", 0.4985, 0.9745, 0.6636], ["Ga", 0.6228, 0.5266, 0.6612], ["O", 0.8275, 0.2153, 0.7799], ["O", 0.8606, 0.7534, 0.7234], ["O", 0.5321, 0.1213, 0.6791], ["O", 0.721, 0.4456, 0.7851], ["Ga", 0.7601, 0.3202, 0.7605], ["N", 0.1262, 0.2381, 0.6716], ["Si", 0.7883, 0.0563, 0.7908], ["O", 0.5014, 0.7822, 0.7354], ["Ga", 0.522, 0.6814, 0.945], ["O", 0.3431, 0.8447, 0.6752], ["O", 0.6494, 0.1713, 0.7326], ["O", 0.4946, 0.001, 0.9642], ["Ga", 0.3114, 0.8976, 0.9339], ["O", 0.1339, 0.3358, 0.9636], ["O", 0.942, 0.7896, 0.8023], ["Ga", 0.0226, 0.2224, 0.7076], ["Si", 0.8044, 0.8437, 0.8949], ["O", 0.3242, 0.6559, 0.6284], ["O", 0.5842, 0.933, 0.8633], ["O", 0.8262, 0.7206, 0.8773], ["Ga", 0.8467, 0.4939, 0.6465], ["O", 0.9654, 0.0418, 0.7212], ["N", 0.604, 0.6713, 0.6812], ["O", 0.2395, 0.2236, 0.8884], ["O", 0.8448, 0.1598, 0.6286], ["Ga", 0.1853, 0.6622, 0.6521], ["Ga", 0.5328, 0.9741, 0.7413], ["Ga", 0.5145, 0.7238, 0.7756], ["O", 0.3454, 0.2005, 0.7364], ["Ga", 0.7007, 0.2634, 0.6925], ["O", 0.4958, 0.2594, 0.8735], ["Ga", 0.2052, 0.6742, 0.8035], ["Si", 0.9886, 0.8296, 0.9461], ["N", 0.5924, 0.9404, 0.7823], ["Si", 0.9857, 0.3332, 0.9511], ["O", 0.1906, 0.2926, 0.7798], ["O", 0.4179, 0.0601, 0.7761], ["O", 0.1463, 0.0739, 0.8105], ["O", 0.0209, 0.5681, 0.8111], ["N", 0.089, 0.3923, 0.7301]]}, "definitions": "The barrier for holes is the channel's valence edge less the insulator's, and that for electrons is the insulator's conduction edge less the channel's. By our own rule, the glass's valence edge passes over one filled level for every 20 anions, which in oxides usually puts it 0.2 to 0.7 eV under the highest, and with nitrogen can put it further. Its conduction edge passes over up to as many empty levels that are spread over fewer than ten atoms.", "run_times": ["r²SCAN and HSE06 on the channel's crystal (8 atoms): 8 s on 16 vCPUs (Intel Xeon).", "melt, quench and vibrations of the glass with PET-MAD, 6 runs (124 atoms): 2,736 to 2,881 s each on 4 vCPUs (AMD EPYC).", "r²SCAN relaxation of the glass in the DFT code, 6 runs (124 atoms): 181 to 473 s each on 16 vCPUs (AMD EPYC, Intel Xeon).", "levels of the glass in the DFT code, once with HSE06 and twice with dielectric-dependent PBE0, 6 runs (124 atoms): 323 to 810 s each on 16 vCPUs (AMD EPYC, Intel Xeon).", "melt and quench of the insulator on the channel with PET-MAD, 10 runs (293 atoms): 698 to 1,502 s each on 16 vCPUs (AMD EPYC, Intel Xeon).", "r²SCAN relaxation of the stack in the DFT code, 10 runs (389 atoms): 133 to 384 s each on 16 vCPUs (AMD EPYC, Intel Xeon)."]}